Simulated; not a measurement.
{"formula": "Ag2ZnSnS4", "space_group": "I-4", "property": "point defect", "of": {"defect": "Sn on Zn's site"}, "method": {"name": "HSE06 supercell at one k-point, with the atoms held where r²SCAN left them after a search in PBEsol, and corrected for its size", "program": "VASP 6.6.1, with our DFT code for the band gap and the permittivities, and pydefect 0.10.1 for the correction"}, "notes": ["Charges from +2 to 0 were calculated, in a supercell of 48 atoms whose images lie 10.7 Å apart. There, at one mean-value k-point, away from Γ, VASP relaxed ten defect structures with PBEsol, and then, with r²SCAN, the best at each charge that the defect held. A relaxation stops, often at its first step in the second functional, once it is predicted to gain under 4 meV more in the first or 8 meV in the second, and that gain is counted. One that runs out of steps may have up to 50 meV left. The size correction (after Kumagai and Oba) uses a static permittivity of 9.5 to 9.9 by axis.", "VASP then ran HSE06 on three of the defect's structures and on the perfect cell, with the atoms held. Those are the states that were stable in r²SCAN or might become so, and the hybrid hasn't tested any other charge. The valence-band top is the perfect cell's highest level, moved by r²SCAN's step from its k-point to the true top, and the gap of 1.6 eV is HSE06's by our DFT code. These values leave out spin–orbit coupling, which hardly changes the ground state's gap.", "Only the nearest neighbours are listed, so longer bonds may be left out.", "The remaining notes are on the crystal's structure and ground state.", "r²SCAN puts Cu's and Ag's filled d levels too high, so such a compound's gap is typically 0.6 to 1.1 eV too narrow, and can close."], "caution": "Some of these results are doubtful; see the notes after them.", "values": {"host_band_gap_eV": 1.63, "stable_charges": [2, 1, 0], "further_charges_may_be_stable": true, "transition_levels": [{"charges": "+2/+1", "above_valence_band_eV": 0.99, "below_conduction_band_eV": 0.64}, {"charges": "+1/0", "above_valence_band_eV": 1.06, "below_conduction_band_eV": 0.58}]}, "structure": {"cell": {"a": 5.818, "c": 10.861}, "sites": [["Ag", "2a", 0, 0, 0], ["Ag", "2c", 0, 0.5, 0.25], ["Zn", "2b", 0, 0, 0.5], ["Sn", "2d", 0, 0.5, 0.75], ["S", "8g", 0.2238, 0.2448, 0.6213]], "relaxed_in": "r²SCAN", "starting_structure": "a calculated one from the Alexandria database"}, "ground_state": {"method": "r²SCAN", "program": "our DFT code", "energy_above_hull_meV_per_atom": 0, "magnetic_order": "none"}, "notes_on_the_results": {"notes": ["As the Fermi level rises through the gap, the defect's charge goes from +2 to +1, then 0. (+2/+1) lies 0.99 eV above the valence-band top and 0.64 eV below the conduction-band bottom. (+1/0) lies 1.06 eV above the valence-band top and 0.58 eV below the conduction-band bottom. No negative state was found to be stable in the gap.", "Counting from the valence-band top, the study from r²SCAN's energies, in the same gap, has (+2/+1) at 0.90 eV; (+1/0) at 1.02 eV.", "At a charge of +2, it has 4 S at 2.43 Å, where Zn had 4 S at 2.34 Å. At a charge of +1, with one unpaired electron and 86% of the atoms' spin on one Sn and four S, it has 4 S at 2.57 Å, where Zn had 4 S at 2.34 Å. At a charge of 0, it has 4 S at 2.69 to 2.74 Å, where Zn had 4 S at 2.34 Å, and lies 0.5 Å off the site.", "No run was made at a negative charge, since the search stops where PBEsol shows no level of the defect's own for more electrons, so such a state isn't ruled out.", "The charge +1 is stable by only 0.04 eV, which is within this method's error, so it may not be stable at all."], "on_the_method": {"known_error": "This sort of defect wasn't checked systematically, but donors' levels deeper than 0.1 eV were 0.3 eV from measured ones on average, and anion vacancies' 0.5 eV."}}, "run_times": {"this_property": ["Our DFT code, r²SCAN single point (8 atoms, 4×4×4 k-mesh): 9 s on 4 vCPUs (AMD EPYC).", "Our DFT code, HSE06 single point with band energies (8 atoms, 75 k-points, bands at 1 k-point): 49 s on 16 vCPUs (AMD EPYC).", "Our DFT code, r²SCAN single point with band energies (8 atoms, 5×5×5 k-mesh, bands at 4 k-points): 9 s on 4 vCPUs (AMD EPYC).", "Our DFT code, r²SCAN DFPT Γ-point phonons, permittivity and Born charges with their ground state (8 atoms, 128 k-points, 432-point k-mesh for the density and further k-points of its own for the field's response): 92 s on 16 vCPUs (AMD EPYC).", "pydefect, finite-size charge corrections, 14 runs: 2 to 4 s each on 4 vCPUs, summing to 37 s.", "Its runs, timed or not, include those on the perfect crystal, and the semilocal search for the defect's structures."]}}